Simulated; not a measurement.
{"formula": "TaB2", "space_group": "P6/mmm", "property": "the elastic constants, and the bulk, shear and Young's moduli", "method": {"name": "small strains, starting from the crystal as relaxed in LDA", "program": "our DFT code", "run_in": "LDA", "as_run": ["Our DFT code strained the relaxed crystal, in LDA."], "in_general": "The cell is strained slightly along each independent direction, its atoms are relaxed, and the elastic constants are read from the stresses, in the ground state's own method and magnetic order. The moduli are Hill's means for a dense polycrystal at 0 K. They say how a perfect crystal gives at first, and nothing of when it yields or breaks. Our DFT code, VASP or ABINIT gives the forces and stresses, and our own scripts fit the constants to them. Outside our DFT code they also relax the atoms, and they correct VASP's stress for its cutoff."}, "notes": ["Our DFT code strained the relaxed crystal, in LDA."], "structure": {"cell": {"a": 3.065, "c": 3.264}, "sites": [["Ta", "1a", 0, 0, 0], ["B", "2d", "1/3", "2/3", 0.5]], "relaxed_in": "LDA", "starting_structure": "a measured one from the Crystallography Open Database"}, "values": {"bulk_modulus_in_GPa": 334, "shear_modulus_in_GPa": 221, "Young's_modulus_in_GPa": 544}, "notes_on_the_results": {"notes": ["Elastic constants in GPa (atoms relaxed under strains of about 2%, x along a and y in the plane of a and b): C₁₁ = 653, C₁₂ = 150, C₁₃ = 226, C₃₃ = 498, C₄₄ = 239.", "A polycrystal, by Hill's mean: bulk modulus 334 GPa, shear modulus 221 GPa, Young's modulus 544 GPa, Poisson's ratio 0.23."]}, "run_times": {"this_calculation": ["Our DFT code, LDA relaxation in a fixed cell for the elastic constants, 2 runs (3 atoms, 13,248 k-points, 1 step): 3 to 7 s each on 4 vCPUs (Intel Xeon).", "Our DFT code, LDA relaxation in a fixed cell for the elastic constants, 2 runs (3 atoms, 13,248 k-points, 3 steps): 30 to 37 s each on 16 vCPUs (Intel Xeon).", "Together these used 19 vCPU-minutes."]}}